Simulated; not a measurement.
{"formula": "BaZnF4", "space_group": "Cmc2_1", "property": "relaxed structure and ground state", "method": {"name": "HSEsol", "program": "dft", "in_general": "The crystal is relaxed with density functional theory in a plane-wave PAW code, using HSEsol, a hybrid of PBEsol with a quarter of exact exchange at short range, with spin. DFT starts from a learned potential's guess (PET-MAD or PET-OMat) where that lies near the starting structure, and from the starting structure too where the guess goes far. A few collinear magnetic orders are tried wherever a moment survives, and the relaxation keeps the starting symmetry unless such an order lowers it. All this is at 0 K, for perfectly ordered crystals, without zero-point energy, spin–orbit coupling, a Hubbard U or long-range dispersion forces. Here r²SCAN relaxes each crystal first and searches its magnetic orders. HSEsol then relaxes it again on a coarser k-mesh, and its energy is corrected to the usual mesh by the change that r²SCAN shows between the two. In HSE06, where we tested it, that leaves an error of about 2 meV per atom in an insulator, and up to 20 in a metal. Where both functionals give a crystal no moments and a gap of over 0.15 eV, and r²SCAN shows that the coarser mesh displaces its structure, that is corrected in the same way.", "caveats": ["HSEsol keeps HSE06's screening length, which HSE06's authors chose partly by its agreement with 13 solids' measured band gaps, and this crystal may have been among them."]}, "structure": {"cell": {"a": 4.143, "b": 14.508, "c": 5.814}, "sites": [["Ba", "4a", 0, 0.1492, 0], ["Zn", "4a", 0, 0.4141, 0.0433], ["F", "4a", 0, 0.0777, 0.5601], ["F", "4a", 0, 0.3012, 0.2395], ["F", "4a", 0, 0.3343, 0.7713], ["F", "4a", 0, 0.4694, 0.3719]], "relaxed_in": "HSEsol", "starting_structure": "a measured one from the Crystallography Open Database", "before_relaxation": {"space_group": "Cmc2_1", "cell": {"a": 4.204, "b": 14.573, "c": 5.848}, "sites": [["Ba", "4a", 0, 0.1474, 0], ["Zn", "4a", 0, 0.413, 0.037], ["F", "4a", 0, 0.0807, 0.5455], ["F", "4a", 0, 0.3022, 0.2374], ["F", "4a", 0, 0.3336, 0.7662], ["F", "4a", 0, 0.4712, 0.3626]]}}, "values": {"volume_Å3_per_atom": 14.56, "density_g_per_cm3": 5.3, "formation_energy_eV_per_atom": -3.305, "band_gap_eV": 7.04, "least_direct_gap_eV": 7.14, "magnetic_order": "none"}, "measured": ["Measured at 290 K: a = 4.204 Å, b = 14.573 Å and c = 5.848 Å (Posse et al., Acta Crystallographica B, 2009; COD 2104455). The relaxed volume is 2.5% smaller. In the measured cell, the relaxed fractional coordinates put every atom within 0.07 Å of its measured place."], "notes_on_the_results": {"notes": ["Relaxed BaZnF₄: space group Cmc2_1, 12 atoms in the primitive cell, 14.56 Å³ per atom, 5.30 g/cm³", "Neighbours: Ba has 11 F at 2.61 to 3.42 Å [2 more F at 3.97 Å]. Zn has 6 F at 1.96 to 2.08 Å [ZnF₆ octahedron, angles 78 to 98°]. F1 has 2 Zn at 2.08 Å (172° apart) and 3 Ba (1 at 2.76, 1 at 3.31 and 1 at 3.42 Å). F2 has 1 Zn at 2.00 Å and 3 Ba (1 at 2.61 and 2 at 2.66 Å). F3 has 1 Zn at 1.96 Å and 3 Ba (2 at 2.61 and 1 at 3.00 Å). F4 has 2 Zn at 1.96 and 2.07 Å (143° apart) and 2 Ba at 2.79 Å. The shortest Ba–Zn distance is 3.49 Å and Zn–Zn 3.83 Å.", "Formation energy: −3.305 eV per atom, from bcc Ba (space group Im-3m), hcp Zn (space group P6_3/mmc) and F₂ molecules.", "Magnetism: no moments.", "r²SCAN had relaxed the crystal to 14.82 Å³ per atom.", "Band gap (HSEsol): 7.04 eV, indirect, from a point near k = (0.5, 0.5, 0.17) to Γ. The least direct gap is 7.14 eV, at Γ. On this structure r²SCAN's gap is 5.48 eV, from a point near k = (0.5, 0.17, 0.21) to Γ, and its least direct gap is 5.55 eV. Here k is in the reciprocal axes of the conventional cell."]}, "run_times": {"this_calculation": ["r²SCAN single point, 4 runs (12 atoms): from 4 s (36 k-points) to 19 s (48 k-points, spin-polarised) on 4 vCPUs (AMD EPYC), summing to 48 s.", "r²SCAN relaxation (12 atoms, 48 k-points, 7 steps): 30 s on 4 vCPUs (AMD EPYC).", "HSEsol relaxation (12 atoms, 36 k-points, 8 steps): 2.4 min on 16 vCPUs (AMD EPYC).", "r²SCAN single point with band energies, 2 runs (12 atoms, 48 k-points): 8 s (bands at 19 k-points) and 17 s (bands at 83 k-points) on 4 vCPUs (AMD EPYC).", "HSEsol single point with band energies (12 atoms, 36 k-points, bands at 1 k-point): 92 s on 16 vCPUs (AMD EPYC).", "Together these used 70 vCPU-minutes."]}}